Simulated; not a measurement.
{"formula": "MgTi2Pt2CuZn2", "space_group": "P-4m2", "property": "relaxed structure and formation energy", "method": {"name": "r²SCAN", "program": "dft", "known_error": "On alloys and other crystals with few anions or none in our tests, it missed measured formation enthalpies by 0.05 eV per atom and volumes by 1.5% on average. Its competing phases and elements may have used any of our builds. Put on one zero, their energies agreed within 0.13 meV per atom in nine of ten, but about one magnetic run in fifty ended in another state."}, "notes": ["A learned potential took the relaxation's first steps, and DFT finished it. No distortion of lower symmetry was looked for, except any that an order of spins or orbitals brings, so the crystal may be unstable against one.", "The values with spin–orbit coupling rest on a further run, with no atom moved. All the others leave it out.", "The hull is built from a list of measured and predicted phases of these elements, in the same method. Most of those were relaxed by a learned potential and then loosely by DFT, which in a few left the potential's cell as it was.", "In our tests the cohesive energies of 22 transition metals missed by 0.4 eV per atom on average, and a compound carries its elements' errors in proportion.", "The states at the Fermi level are averaged over about 0.1 eV.", "A label such as Pt1 counts that element's sites, in the structure's order.", "Our list of phases has no other structure of this formula, so none was compared."], "structure": {"cell": {"a": 4.353, "c": 6.201}, "sites": [["Mg", "1a", 0, 0, 0], ["Ti", "2g", 0, 0.5, 0.2651], ["Pt", "1b", 0.5, 0.5, 0], ["Pt", "1d", 0, 0, 0.5], ["Cu", "1c", 0.5, 0.5, 0.5], ["Zn", "2g", 0, 0.5, 0.7426]], "relaxed_in": "r²SCAN", "before_relaxation": {"source": "a calculated one from the Open Quantum Materials Database", "space_group": "P-4m2", "cell": {"a": 4.388, "c": 6.207}, "sites": [["Mg", "1a", 0, 0, 0], ["Ti", "2g", 0, 0.5, 0.2653], ["Pt", "1b", 0.5, 0.5, 0], ["Pt", "1d", 0, 0, 0.5], ["Cu", "1c", 0.5, 0.5, 0.5], ["Zn", "2g", 0, 0.5, 0.7431]]}}, "values": {"formation_energy_eV_per_atom": -0.562, "energy_above_hull_meV_per_atom": 71, "cohesive_energy_eV_per_atom": 4.22, "band_gap_eV": 0.0, "states_at_fermi_level_per_eV_per_atom": 0.54, "unenhanced_sommerfeld_coefficient_mJ_per_K2_per_mol_of_atoms": 1.28, "density_g_per_cm3": 9.96, "volume_Å3_per_atom": 14.69, "magnetic_order": "none", "formation_energy_with_spin_orbit_eV_per_atom": -0.558, "band_gap_with_spin_orbit_eV": 0.0, "states_at_fermi_level_with_spin_orbit_per_eV_per_atom": 0.54, "dimensions_of_bonding": 3, "is_polar": false, "nearest_neighbours_Å": {"Ti–Cu": 2.62, "Ti–Pt": 2.62, "Pt–Zn": 2.65, "Mg–Zn": 2.7}, "neighbours": {"Mg": "4 Zn at 2.70 Å, 4 Ti at 2.73 Å and 6 Pt (4 at 3.08 and 2 at 3.10 Å)", "Ti": "4 Pt (2 at 2.62 and 2 at 2.73 Å), 2 Cu at 2.62 Å, 2 Mg at 2.73 Å and 5 Zn (1 at 2.96 and 4 at 3.08 Å)", "Pt1": "4 Zn at 2.70 Å, 4 Ti at 2.73 Å, 4 Mg at 3.08 Å and 2 Cu at 3.10 Å", "Pt2": "4 Ti at 2.62 Å, 4 Zn at 2.65 Å, 4 Cu at 3.08 Å and 2 Mg at 3.10 Å", "Cu": "4 Ti at 2.62 Å, 4 Zn at 2.65 Å and 6 Pt (4 at 3.08 and 2 at 3.10 Å)", "Zn": "4 Pt (2 at 2.65 and 2 at 2.70 Å), 2 Cu at 2.65 Å, 2 Mg at 2.70 Å and 5 Ti (1 at 2.96 and 4 at 3.08 Å)"}, "lowest_mixture_of_other_formulas": [{"formula": "TiPtZn", "space_group": "Cmcm", "share_of_atoms": 0.625, "formation_energy_eV_per_atom": -0.786, "structure_is_by_analogy": true}, {"formula": "Mg2Cu3Zn", "space_group": "P6_3/mmc", "share_of_atoms": 0.25, "formation_energy_eV_per_atom": -0.173, "structure_is_from": "Alexandria"}, {"formula": "Mg3TiPt2", "space_group": "Fd-3m", "share_of_atoms": 0.083, "formation_energy_eV_per_atom": -0.777, "structure_is_by_analogy": true}, {"formula": "Ti5Pt3", "space_group": "P-4m2", "share_of_atoms": 0.028, "formation_energy_eV_per_atom": -0.866, "structure_is_by_analogy": true}, {"formula": "Ti3Pt", "space_group": "Pm-3n", "share_of_atoms": 0.014, "formation_energy_eV_per_atom": -0.694, "structure_is_from": "the Materials Project"}], "energy_above_that_mixture_meV_per_atom": 71}, "notes_on_the_results": {"notes": ["The formation energy is relative to hcp Mg, ω-Ti (lower in r²SCAN than its usual form), fcc Pt, fcc Cu and hcp Zn.", "No lower state came from starting with parallel or opposed spins."]}, "run_times": {"relaxation_and_ground_state": ["The learned potential PET-MAD, first guess at the structure, which DFT may not use (8 atoms): 14 s on 4 vCPUs (AMD EPYC).", "r²SCAN single point, 9 runs: from 7 s (8 atoms, 256 k-points, light settings) to 35 s (16 atoms, 128 k-points, spin-polarised, light settings) on 4 vCPUs (AMD EPYC), summing to 2.9 min.", "r²SCAN single point, 2 runs (16 atoms, 128 k-points, spin-polarised, light settings): 11 to 14 s each on 16 vCPUs (AMD EPYC).", "r²SCAN relaxation (8 atoms, 288 k-points, 5 steps): 29 s on 4 vCPUs (Intel Xeon).", "r²SCAN single point with band energies (8 atoms, 392 k-points, bands at 186 k-points): 30 s on 4 vCPUs (AMD EPYC).", "r²SCAN single point with density of states (8 atoms, 245 k-points, 1,960-point k-mesh for the density of states): 20 s on 4 vCPUs (AMD EPYC).", "r²SCAN+SOC single point with density of states (8 atoms, 245 k-points, 1,960-point k-mesh for the density of states): 29 s on 16 vCPUs (AMD EPYC).", "Together these used 32 vCPU-minutes."]}}